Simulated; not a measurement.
{"formula": "ZrTi", "space_group": "Pmma", "property": "orbital make-up of the electronic states", "method": {"name": "r²SCAN, with Löwdin's projections of the states", "program": "our DFT code", "known_error": "In our tests on 61 crystals, our DFT code and VASP agreed within 0.05 eV on a centre and 1 point on a share nine times in ten, but another choice of orbitals often changes a share by 10 to 60% of itself, and typically moves a centre by 0.1 eV, or by 0.3 for an early metal's d and 0.7 for a metal's p."}, "notes": ["Our DFT code projects the states on free atoms' orbitals, made orthogonal by Löwdin's method, and our own script averages over energy, so counts and shares are approximate.", "A shell's centre is the mean energy of the middle 80% of its filled states, over all its element's atoms, and its marks are the means around their 10% and 90% points. Its count includes its share of the bonds, so a formally empty shell has one too.", "Energies are from the Fermi level, and states are counted down to −17 eV. A shell may have gaps between its marks, so its centre is a mean and needn't be a level. Weight in a distant band can pull a mark far out, and the centre too.", "Densities of states are of both spins, and are converged to about 5%, except beside narrow peaks and in dips. Those at the Fermi level are averaged over about 0.1 eV, so beside a steep edge they take in its tail.", "The rest of the states lies in shells that aren't named, such as most elements' outer s, or in no orbital, as between the atoms. Most metals' empty p shells aren't projected on, so their neighbours' counts and shares take in part of that weight."], "caution": "The crystal's structure or ground state is in some doubt; see the notes after the results.", "structure": {"cell": {"a": 4.873, "b": 3.13, "c": 5.343}, "sites": [["Zr", "2e", 0.25, 0, 0.1825], ["Ti", "2f", 0.25, 0.5, 0.6617]], "relaxed_in": "r²SCAN", "starting_structure": "a calculated one from the Open Quantum Materials Database"}, "values": {"filled_shells": {"Zr 4d": {"electrons_per_atom": 3.3, "centre_eV": -1.62, "lower_mark_eV": -2.9, "upper_mark_eV": -0.5}, "Ti 3d": {"electrons_per_atom": 2.8, "centre_eV": -1.33, "lower_mark_eV": -2.6, "upper_mark_eV": -0.4}}, "states_at_the_fermi_level_per_eV_per_atom": 0.9, "mean_states_per_eV_per_atom_in_ranges_from_the_fermi_level": {"−1.5 to 0 eV": 1.18, "−0.3 to 0 eV": 0.72, "0 to 0.3 eV": 1.51, "0 to 1.5 eV": 1.81}, "shares_at_the_fermi_level_percent": {"Ti 3d": 56, "Zr 4d": 34, "the rest": 10}, "states_at_the_fermi_level_per_eV_per_atom_of_its_element": {"Zr 4d": 0.62, "Ti 3d": 1.02}}, "ground_state": {"method": "r²SCAN", "program": "our DFT code", "energy_above_hull_meV_per_atom": 51, "magnetic_order": "none"}, "notes_on_the_results": {"notes": ["Within 1.5 eV of the Fermi level the density of states, per eV and atom and averaged over about 0.1 eV, is highest (2.28) at +1.20 eV. Within 1.5 eV of the Fermi level it is lowest (0.67) at −0.30 eV.", "The remaining notes are on the crystal's structure and ground state.", "Another structure of this formula, one from OQMD in space group Amm2, lies 6 meV per atom below the crystal."]}, "run_times": {"this_property": ["Our DFT code, r²SCAN single point with density of states (4 atoms, 539 k-points, 3,528-point k-mesh for the density of states): 63 s on 4 vCPUs (Intel Xeon)."]}}